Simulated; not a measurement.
{"formula": "CaMoO4", "space_group": "I4_1/amd", "property": "band gap", "method": {"name": "HSE06, without phonons or spin–orbit coupling, but for the values that name the coupling", "program": "dft"}, "caution": "The crystal's structure or ground state is in some doubt; see the notes after the results.", "structure": {"origin_choice": 2, "cell": {"a": 7.358, "c": 6.599}, "sites": [["Ca", "4a", 0, 0.75, 0.125], ["Mo", "4b", 0, 0.25, 0.375], ["O", "16h", 0, 0.0615, 0.2095]], "relaxed_in": "r²SCAN", "starting_structure": "a guess, made by putting other elements into another crystal's structure, and relaxing or resizing it with learned potentials"}, "values": {"band_gap_eV": 5.28, "gap_type": "direct", "valence_top_at": "Γ", "conduction_bottom_at": "Γ", "least_direct_gap_eV": 5.28, "band_gap_with_spin_orbit_eV": 5.27}, "measured": ["Measured on CaMoO4 (I41/a): band gap 4.76 eV (single crystal, optical absorption edge).", "Measured on CaMoO4 (I41/a): band gap 3.87 eV (powder, optical band gap).", "Measured on CaMoO4 (tetragonal scheelite, I41/a): band gap 3.79 eV (powder, UV-vis diffuse reflectance)."], "ground_state": {"method": "r²SCAN", "program": "dft", "energy_above_hull_meV_per_atom": 43, "band_gap_eV": 4.21, "magnetic_order": "none"}, "notes_on_the_results": {"notes": ["The gap with spin–orbit coupling is HSE06's, less the 0.01 eV that the coupling takes from the gap in r²SCAN on this structure.", "The remaining notes are on the crystal's structure and ground state.", "The crystal lies 43 meV per atom above another structure of this formula, a measured one (COD 1570754) in space group I4_1/a."], "on_the_method": {"known_error": "In our tests on 35 oxides of early transition metals to which it gave over 4 eV, HSE06's gap was always wider than the measured one, mostly an edge of absorption, by 1.0 eV on average."}}, "run_times": {"this_property": ["HSE06 single point with band energies (12 atoms, 3×3×3 k-mesh, bands at 4 k-points): 12 s on 16 vCPUs (AMD EPYC).", "r²SCAN+SOC single point with band energies (12 atoms, 45 k-points, with a search for the band edges over many further k-points): 9 s on 16 vCPUs (AMD EPYC).", "Together these used 5.6 vCPU-minutes.", "Of these, the runs added for a study of the band edges with spin–orbit coupling (methods run: r²SCAN+SOC) used 2.4 vCPU-minutes.", "A calculation may also rest on runs that weren't added for it."]}}